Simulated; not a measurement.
{"formula": "ZrTiO4", "space_group": "P2/c", "property": "electronic permittivity and Born charges", "method": {"name": "HSE06 perturbation theory, with the ions held, on the structure from r²SCAN", "program": "dft", "known_error": "In our tests of HSE06 on 19 crystals without moments, the electronic permittivity was typically 2% from the measured one, and at worst 35% too low."}, "notes": ["The indices and the reflectance, at normal incidence, hold well below the gap and above the vibrations, and the polarisability is by Clausius and Mossotti's relation. A single permittivity is a mean over directions, and the single index and the reflectance follow from the mean electronic permittivity. The principal indices are listed lowest first, and the birefringence is their spread.", "Tensors have x along a and y in the plane of a and b, and a Born tensor is that of the atom at its site's listed position, with a row for each direction of the field. An element's sites are numbered in the structure's order.", "The structure's stability wasn't tested in HSE06.", "The remaining notes are on the crystal's structure and ground state.", "In a wide-gap oxide of Ti, V, Nb, Ta, Mo or W, the gap in r²SCAN is typically 0 to 15% below the measured edge of absorption, by our tests."], "values": {"electronic_permittivity": 5.19, "refractive_index": 2.28, "principal_refractive_indices": [2.222, 2.24, 2.368], "birefringence": 0.147, "reflectance_below_the_gap": 0.152, "electronic_polarisability_Å3_per_formula_unit": 8.85, "electronic_permittivity_tensor": [[5.47, 0, 0.25], [0, 4.94, 0], [0.25, 0, 5.15]], "born_charges_e": [{"site": "Zr", "mean": 5.58, "tensor": [[5.69, 0, 0.05], [0, 5.21, 0], [0.12, 0, 5.83]]}, {"site": "Ti", "mean": 5.16, "tensor": [[5.93, 0, 0.58], [0, 4.76, 0], [0.57, 0, 4.79]]}, {"site": "O1", "mean": -2.74, "tensor": [[-2.89, -1.14, -0.98], [-1.13, -2.72, -0.02], [-1.0, 0.01, -2.61]]}, {"site": "O2", "mean": -2.62, "tensor": [[-2.92, -0.03, 0.66], [-0.1, -2.26, -0.1], [0.65, -0.07, -2.69]]}]}, "measured": ["Measured on ZrTiO4 (Pbcn): refractive index 2.2 (film, at 500 nm)."], "structure": {"cell": {"a": 4.9, "b": 5.188, "c": 5.046, "beta": 97.33}, "sites": [["Zr", "2e", 0, 0.2369, 0.25], ["Ti", "2f", 0.5, 0.6947, 0.25], ["O", "4g", 0.239, 0.0778, 0.5913], ["O", "4g", 0.256, 0.4354, 0.9944]], "relaxed_in": "r²SCAN", "starting_structure": "a calculated one from the Alexandria database"}, "ground_state": {"method": "r²SCAN", "program": "dft", "energy_above_hull_meV_per_atom": 5, "magnetic_order": "none"}, "run_times": {"this_property": ["HSE06 single point (12 atoms, 3×3×3 k-mesh): 15 s on 16 vCPUs (AMD EPYC).", "HSE06 DFPT permittivity and Born charges with their ground state (12 atoms, 3×3×3 k-mesh, 4×4×4 k-mesh for the field's response in a reduced basis, 3×3×3 k-mesh for the exact exchange in that response): 20 min on 16 vCPUs (Intel Xeon).", "Together these used 5.4 vCPU-hours."]}}